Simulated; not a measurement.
{"formula": "AuInSb2", "space_group": "P2/m", "property": "plasma frequency and Fermi velocity", "method": {"name": "r²SCAN+rVV10", "program": "The DFT code and BoltzTraP2 26.3.1", "known_error": "In our tests on 28 metals, its plasma frequencies missed the measured ones by 13% in the median and were mostly too high, most of all in the magnets Fe and FeSn, at 1.7 and 2.6 times the measured."}, "notes": ["BoltzTraP2 interpolated the bands from 4167 irreducible k-points. The sums over the Fermi surface are at 300 K, without spin–orbit coupling. The plasma frequency is Drude's, unscreened. All electrons are taken to have one mean free path λ, which isn't calculated. Correlations that make electrons heavier are left out."], "structure": {"cell": {"a": 4.944, "b": 4.186, "c": 5.26, "beta": 107.33}, "sites": [["Au", "1a", 0, 0, 0], ["In", "1g", 0.5, 0, 0.5], ["Sb", "2n", 0.2321, 0.5, 0.7955]], "relaxed_in": "r²SCAN+rVV10", "starting_structure": "a calculated one from the Alexandria database"}, "values": {"plasma_frequency_eV": 5.99, "rms_fermi_velocity_1e5_m_per_s": 8.89, "resistivity_times_mean_free_path_1e-16_ohm_m2": 13.2, "lowest_plasma_frequency_eV": 4.52, "highest_plasma_frequency_eV": 6.84, "resistivity_times_mean_free_path_along_best_axis_1e-16_ohm_m2": 10.8, "resistivity_times_mean_free_path_along_worst_axis_1e-16_ohm_m2": 21.8}, "ground_state": {"method": "r²SCAN+rVV10", "program": "dft", "energy_above_hull_meV_per_atom": 86, "magnetic_order": "none"}, "notes_on_the_results": {"notes": ["The plasma frequency is 6.84 eV along b, 6.35 at 9° from [10−1] and 4.52 at 5° from [101], with a root mean square of 5.99. On their own k-mesh, these sums have 0.45 states per eV and atom at the Fermi level.", "The resistivity times λ is 10.8 × 10⁻¹⁶ Ω m² along b, 11.2 at 5° from [10−1] and 21.8 along [101], with a harmonic mean of 13.2."]}, "run_times": {"this_property": ["r²SCAN+rVV10 single point with band energies (4 atoms, 448 k-points, bands at 207 k-points): 19 s on 4 vCPUs (AMD EPYC).", "r²SCAN+rVV10 single point with band energies, 7 runs (4 atoms, 448 k-points): from 6 s (bands at 553 k-points) to 16 s (bands at 2,083 k-points) on 16 vCPUs (AMD EPYC), summing to 67 s.", "BoltzTraP2, band interpolation and Boltzmann transport, 3 runs (4 atoms, 5 bands): from 10 s (207 irreducible k-points) to 19 s (1,446 irreducible k-points) on 4 vCPUs (AMD EPYC), summing to 41 s.", "BoltzTraP2, band interpolation and Boltzmann transport (4 atoms, 5 bands, 4,167 irreducible k-points): 60 s on 32 vCPUs (AMD EPYC).", "Together these used 54 vCPU-minutes."]}}